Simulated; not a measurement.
{"material": "MgAg on InP(110)", "family": "metallic compounds on III–V and II–VI semiconductors", "design": {"semiconductor": "InP", "face": "(110)", "contact": "MgAg"}, "name": "MgAg on InP(110)", "semiconductor": "InP", "semiconductor_face": "(110)", "contact": "MgAg", "contact_structure": "relaxed from COD 1509456", "contact_space_group": "Pm-3m", "spin": "none, so any magnetic order is left out", "terminating_element": null, "segregated_element": null, "method": "Periodic cells of alternating semiconductor and contact, each with two interfaces and its own orientation of the contact, which takes the strain. The learned potential PET-MAD chose each cell's endings and arrangement. Our DFT code then relaxed all but the semiconductor's middle in r²SCAN (PAW, 480 eV). A barrier joins r²SCAN's Fermi level to the bulk's HSE06 band edges through the electrostatic potential in that middle, with spin–orbit coupling in the valence edge. It and the interface energy are means of the cell's two interfaces. The interface energy is against the bulk semiconductor and the strained contact, whose strain energy is the learned potential's, at the chemical potentials given, which are in the middle of any range that is left free, and against the pure element for any added atoms. That with no reservoir has each cell at the potentials that favour it least, of those that the two crystals allow. A relaxation has settled once its forces are under 0.12 eV/Å and the next step promises under 0.03 eV, or once they are under 0.35 eV/Å and two steps have gained under 0.03 eV.", "check_against_measurements": {"summary": "This method failed its comparison with measurements on such contacts. Against 47 published barriers of cleanly laid contacts on III–V crystals, nearly all pure metals and two on an antimony-covered face, it was 0.30 eV off (root mean square), and 0.19 eV too low on average. The difference between two contacts on one crystal was 0.22 eV off, which is worse than the 0.17 eV of predicting none, though the difference between two semiconductors under one metal did beat that. These compounds, the ordered alloys and interface energies are unchecked. So these values are this method's, and aren't known to be a real contact's.", "properties": {}}, "notes": ["every interface is clean and at 0 K; the search lets the outer 3 to 4 Å of each crystal mix, which for a reactive metal can take up most or all of the contact, as that may be only 11 Å thick", "the search is short and can miss the lowest arrangement, and the barriers have no image lowering or band bending", "the k-mesh is shifted to leave out the zone's centre, so states at a band's very edge aren't sampled; a negative barrier means that the Fermi level lies in the band, and its size is rough", "VASP supplied the band edges' small steps from the k-mesh to the true extrema, and the spin–orbit shift"], "caution": "Some of these results are doubtful; see the notes after them.", "electron_barrier_eV": 0.2, "hole_barrier_eV": 1.14, "hse06_band_gap_eV": 1.34, "interface_energy_J_per_m2": 0.24, "interface_energy_with_no_reservoir_J_per_m2": 0.55, "values_are": "means over the cells", "cells_without_a_result": 0, "barrier_standard_error_eV": 0.08, "barrier_standard_error_is": "from these cells' scatter", "chemical_potentials_against_the_elements_eV": {"In": -0.38, "P": -0.38, "Mg": -0.21, "Ag": -0.21}, "cells": [{"contact_face": "(110)", "contact_strains_percent": [3.2, 3.2], "area_angstrom2": 49.3, "formula": "Ag14In22Mg20P24", "electron_barrier_eV": -0.01, "hole_barrier_eV": 1.34, "interface_energy_J_per_m2": 0.09, "k_mesh": [4, 4, 1], "largest_force_eV_per_angstrom": 0.065, "relaxation_settled": true, "thickest_mixed_layer_angstrom": 3.0, "contact_atoms": 34, "contact_atoms_over_3.6_angstrom_from_the_semiconductors": 13, "structure_from_the_learned_potential": {"lattice_angstrom": [[0.0, 5.904, 0.0], [-8.349, 0.0, 0.0], [-3.221, 0.799, 37.101]], "species": ["Ag", "Mg", "Mg", "Ag", "Ag", "Mg", "In", "In", "Ag", "Mg", "Ag", "Mg", "Mg", "Mg", "P", "P", "Mg", "P", "P", "In", "In", "P", "In", "In", "P", "In", "In", "P", "P", "In", "In", "P", "P", "In", "In", "P", "P", "In", "In", "P", "P", "In", "In", "P", "P", "In", "In", "P", "P", "In", "In", "P", "P", "In", "In", "P", "P", "Mg", "Mg", "P", "P", "Mg", "Mg", "Mg", "Ag", "Ag", "Ag", "Mg", "Mg", "Ag", "Mg", "Ag", "Mg", "Ag", "Mg", "Ag", "Mg", "Ag", "Mg", "Ag"], "cartesian_positions_angstrom": [[-0.982, 4.888, -16.622], [-3.908, 5.683, -16.477], [-6.645, 3.696, -16.362], [-6.702, 0.72, -16.452], [-4.016, 2.645, -16.318], [-1.022, 1.865, -16.206], [-2.371, 3.942, -14.299], [-7.933, 5.336, -14.151], [-5.053, 4.714, -14.071], [-5.753, 1.754, -14.096], [-2.873, 0.997, -14.106], [-0.038, 3.14, -12.204], [-4.121, 3.178, -11.859], [-4.201, 0.158, -11.585], [-6.273, 1.729, -11.52], [-2.067, 1.652, -11.506], [-8.329, 0.195, -11.356], [-4.148, 4.518, -9.505], [-0.001, 4.449, -9.469], [-6.238, 3.047, -9.281], [-2.085, 2.985, -9.278], [-6.256, 1.468, -7.309], [0.008, 5.887, -7.313], [-4.172, 5.906, -7.3], [-2.08, 1.455, -7.281], [-2.087, 2.952, -5.218], [-6.262, 2.952, -5.218], [-4.174, 4.428, -5.218], [0.0, 4.428, -5.218], [0.0, 0.0, -3.131], [-4.174, 0.0, -3.131], [-2.087, 1.476, -3.131], [-6.262, 1.476, -3.131], [-6.262, 2.952, -1.044], [-2.087, 2.952, -1.044], [0.0, 4.428, -1.044], [-4.174, 4.428, -1.044], [-4.174, 0.0, 1.044], [0.0, 0.0, 1.044], [-6.262, 1.476, 1.044], [-2.087, 1.476, 1.044], [-2.087, 2.952, 3.131], [-6.262, 2.952, 3.131], [-4.174, 4.428, 3.131], [0.0, 4.428, 3.131], [0.0, 0.0, 5.218], [-4.174, 0.0, 5.218], [-2.087, 1.476, 5.218], [-6.262, 1.476, 5.218], [-6.273, 2.969, 7.288], [-2.091, 2.939, 7.284], [-0.014, 4.427, 7.312], [-4.171, 4.422, 7.331], [-0.088, 0.03, 9.351], [-4.13, 0.077, 9.339], [-6.273, 1.499, 9.45], [-2.097, 1.568, 9.428], [-2.149, 3.266, 11.265], [-6.092, 3.15, 11.392], [-8.287, 4.502, 11.566], [-4.154, 4.809, 11.708], [-6.391, 0.312, 11.771], [-3.063, 0.5, 13.559], [-0.118, 2.774, 13.693], [-0.003, 5.764, 13.863], [-3.101, 3.304, 13.912], [-5.841, 1.726, 14.017], [-5.674, 4.574, 14.14], [-7.123, 0.613, 16.264], [-7.253, 3.533, 16.161], [-4.362, 2.639, 16.255], [-4.212, 5.666, 16.114], [-1.584, 4.535, 16.043], [-1.558, 1.548, 15.794], [-5.769, 4.555, 18.426], [-5.62, 1.657, 18.544], [-2.824, 0.729, 18.277], [-2.994, 3.684, 18.496], [-0.205, 2.507, 18.395], [-0.21, 5.386, 18.425]]}, "structure_relaxed_in_r2scan": {"lattice_angstrom": [[0.0, 5.904, 0.0], [-8.349, 0.0, 0.0], [-3.154, 0.782, 37.239]], "species": ["Ag", "Mg", "Mg", "Ag", "Ag", "Mg", "In", "In", "Ag", "Mg", "Ag", "Mg", "Mg", "Mg", "P", "P", "Mg", "P", "P", "In", "In", "P", "In", "In", "P", "In", "In", "P", "P", "In", "In", "P", "P", "In", "In", "P", "P", "In", "In", "P", "P", "In", "In", "P", "P", "In", "In", "P", "P", "In", "In", "P", "P", "In", "In", "P", "P", "Mg", "Mg", "P", "P", "Mg", "Mg", "Mg", "Ag", "Ag", "Ag", "Mg", "Mg", "Ag", "Mg", "Ag", "Mg", "Ag", "Mg", "Ag", "Mg", "Ag", "Mg", "Ag"], "cartesian_positions_angstrom": [[-1.02, 4.857, -16.652], [-3.958, 5.675, -16.559], [-6.644, 3.692, -16.433], [-6.731, 0.738, -16.517], [-3.995, 2.656, -16.35], [-1.073, 1.833, -16.31], [-2.329, 3.903, -14.314], [-7.891, 5.329, -14.147], [-5.03, 4.683, -14.071], [-5.769, 1.76, -14.131], [-2.9, 0.949, -14.171], [-0.039, 3.114, -12.282], [-4.118, 3.156, -11.891], [-4.209, 0.155, -11.592], [-6.28, 1.724, -11.502], [-2.054, 1.649, -11.503], [-8.316, 0.177, -11.345], [-4.136, 4.519, -9.491], [0.004, 4.463, -9.422], [-6.235, 3.051, -9.297], [-2.068, 2.977, -9.296], [-6.249, 1.476, -7.295], [0.009, 5.905, -7.314], [-4.167, 5.906, -7.319], [-2.082, 1.463, -7.266], [-2.087, 2.952, -5.218], [-6.262, 2.952, -5.218], [-4.174, 4.428, -5.218], [0.0, 4.428, -5.218], [0.0, 0.0, -3.131], [-4.174, 0.0, -3.131], [-2.087, 1.476, -3.131], [-6.262, 1.476, -3.131], [-6.262, 2.952, -1.044], [-2.087, 2.952, -1.044], [0.0, 4.428, -1.044], [-4.174, 4.428, -1.044], [-4.174, 0.0, 1.044], [0.0, 0.0, 1.044], [-6.262, 1.476, 1.044], [-2.087, 1.476, 1.044], [-2.087, 2.952, 3.131], [-6.262, 2.952, 3.131], [-4.174, 4.428, 3.131], [0.0, 4.428, 3.131], [0.0, 0.0, 5.218], [-4.174, 0.0, 5.218], [-2.087, 1.476, 5.218], [-6.262, 1.476, 5.218], [-6.278, 2.974, 7.302], [-2.098, 2.949, 7.296], [-0.02, 4.435, 7.293], [-4.181, 4.433, 7.313], [-0.109, 0.027, 9.36], [-4.146, 0.078, 9.356], [-6.293, 1.506, 9.418], [-2.113, 1.579, 9.416], [-2.167, 3.227, 11.308], [-6.123, 3.156, 11.373], [-8.304, 4.518, 11.548], [-4.183, 4.794, 11.691], [-6.396, 0.311, 11.771], [-3.047, 0.492, 13.51], [-0.128, 2.764, 13.668], [-0.009, 5.769, 13.883], [-3.081, 3.237, 13.934], [-5.846, 1.733, 14.004], [-5.645, 4.552, 14.128], [-7.102, 0.608, 16.277], [-7.251, 3.549, 16.194], [-4.382, 2.63, 16.273], [-4.203, 5.658, 16.107], [-1.571, 4.539, 16.036], [-1.545, 1.527, 15.838], [-5.749, 4.541, 18.483], [-5.642, 1.624, 18.566], [-2.841, 0.715, 18.341], [-2.949, 3.665, 18.532], [-0.144, 2.51, 18.475], [-0.214, 5.42, 18.437]]}}, {"contact_face": "(100)", "contact_strains_percent": [3.2, -2.7], "area_angstrom2": 98.6, "formula": "Ag36In48Mg44P54", "electron_barrier_eV": 0.35, "hole_barrier_eV": 0.99, "interface_energy_J_per_m2": 0.3, "rough_electron_barriers_at_the_semiconductors_upper_and_lower_faces_from_the_field_in_its_middle_eV": [0.42, 0.27], "k_mesh": [4, 4, 1], "largest_force_eV_per_angstrom": 0.042, "relaxation_settled": true, "thickest_mixed_layer_angstrom": 2.5, "contact_atoms": 80, "contact_atoms_over_3.6_angstrom_from_the_semiconductors": 45, "structure_from_the_learned_potential": {"lattice_angstrom": [[8.349, 5.904, 0.0], [-8.349, 5.904, 0.0], [-1.703, -1.734, 41.507]], "species": ["Mg", "Mg", "Mg", "Mg", "Mg", "Mg", "Mg", "Mg", "Mg", "Ag", "Ag", "Ag", "Ag", "Ag", "Ag", "Ag", "Ag", "Ag", "In", "Mg", "Mg", "Mg", "Mg", "Mg", "P", "Mg", "P", "P", "P", "Mg", "Mg", "P", "P", "P", "P", "In", "In", "In", "In", "P", "In", "In", "In", "P", "In", "P", "P", "In", "In", "In", "In", "P", "P", "P", "P", "In", "In", "In", "In", "P", "P", "P", "P", "In", "In", "In", "In", "P", "P", "P", "P", "In", "In", "In", "In", "P", "P", "P", "P", "In", "In", "In", "In", "P", "P", "P", "P", "In", "In", "In", "In", "P", "P", "P", "P", "In", "P", "P", "In", "P", "P", "In", "In", "In", "In", "P", "P", "In", "In", "P", "P", "In", "P", "In", "P", "In", "P", "P", "In", "Mg", "In", "P", "Mg", "P", "In", "P", "P", "P", "Mg", "Mg", "Mg", "Mg", "P", "Mg", "Mg", "Mg", "In", "Ag", "Ag", "Ag", "Ag", "Ag", "Ag", "Ag", "Ag", "Ag", "Mg", "Mg", "Mg", "Mg", "Mg", "Mg", "Mg", "Mg", "Mg", "Ag", "Ag", "Ag", "Ag", "Ag", "Ag", "Ag", "Ag", "Ag", "Mg", "Mg", "Mg", "Mg", "Mg", "Mg", "Mg", "Mg", "Mg", "Ag", "Ag", "Ag", "Ag", "Ag", "Ag", "Ag", "Ag", "Ag"], "cartesian_positions_angstrom": [[6.596, 5.842, -15.924], [-0.777, 7.028, -15.937], [1.947, 5.103, -15.894], [-5.469, 6.609, -15.745], [0.108, 2.496, -15.794], [-2.634, 4.317, -15.719], [-3.481, 9.038, -15.639], [3.858, 7.767, -15.658], [0.89, 9.629, -15.601], [-0.302, 4.896, -14.175], [-3.113, 6.492, -14.171], [-5.092, 4.429, -14.189], [4.076, 5.353, -14.141], [1.652, 7.133, -14.029], [2.187, 3.073, -13.995], [-2.009, 2.026, -14.016], [-7.607, 6.149, -14.026], [-0.994, 8.141, -13.527], [6.662, 4.92, -13.171], [1.158, 9.566, -12.484], [4.342, 3.112, -12.21], [-0.089, 3.202, -12.076], [-4.091, 3.0, -12.175], [-4.47, 5.936, -11.659], [2.046, 1.813, -11.631], [0.018, 6.206, -11.55], [-2.276, 7.303, -11.483], [2.214, 7.498, -11.392], [-2.061, 1.681, -11.362], [4.265, 6.016, -11.341], [0.05, 0.31, -11.098], [0.011, 4.549, -9.549], [-4.233, 4.522, -9.506], [0.036, 10.286, -9.428], [4.218, 4.406, -9.443], [-2.063, 8.807, -9.392], [2.077, 3.044, -9.333], [-2.108, 3.145, -9.245], [2.136, 8.865, -9.21], [2.069, 1.486, -7.323], [-4.189, 5.915, -7.322], [-0.004, 5.891, -7.317], [0.001, 11.785, -7.313], [-2.071, 1.494, -7.31], [4.218, 5.877, -7.316], [-2.081, 7.364, -7.297], [2.11, 7.315, -7.242], [-2.087, 8.855, -5.218], [2.087, 2.952, -5.218], [2.087, 8.855, -5.218], [-2.087, 2.952, -5.218], [-4.174, 4.428, -5.218], [0.0, 10.331, -5.218], [0.0, 4.428, -5.218], [4.174, 4.428, -5.218], [0.0, 0.0, -3.131], [4.174, 5.904, -3.131], [-4.174, 5.904, -3.131], [0.0, 5.904, -3.131], [-2.087, 7.38, -3.131], [-6.262, 7.38, -3.131], [2.087, 7.38, -3.131], [6.262, 7.38, -3.131], [2.087, 2.952, -1.044], [-2.087, 2.952, -1.044], [-2.087, 8.855, -1.044], [2.087, 8.855, -1.044], [0.0, 10.331, -1.044], [4.174, 4.428, -1.044], [-4.174, 4.428, -1.044], [0.0, 4.428, -1.044], [4.174, 5.904, 1.044], [0.0, 5.904, 1.044], [-8.349, 5.904, 1.044], [-4.174, 5.904, 1.044], [-6.262, 7.38, 1.044], [6.262, 7.38, 1.044], [-2.087, 7.38, 1.044], [2.087, 7.38, 1.044], [-2.087, 2.952, 3.131], [2.087, 8.855, 3.131], [2.087, 2.952, 3.131], [-2.087, 8.855, 3.131], [4.174, 4.428, 3.131], [0.0, 4.428, 3.131], [0.0, 10.331, 3.131], [-4.174, 4.428, 3.131], [0.0, 5.904, 5.218], [-4.174, 5.904, 5.218], [4.174, 5.904, 5.218], [0.0, 0.0, 5.218], [6.262, 7.38, 5.218], [2.087, 7.38, 5.218], [-6.262, 7.38, 5.218], [-2.087, 7.38, 5.218], [-2.096, 2.964, 7.284], [4.167, 4.406, 7.285], [0.001, 4.421, 7.297], [2.091, 8.86, 7.298], [-0.004, 10.325, 7.304], [-4.179, 4.442, 7.319], [-2.091, 8.846, 7.317], [2.077, 2.927, 7.326], [4.195, 5.895, 9.345], [-0.012, 5.936, 9.348], [6.27, 7.379, 9.359], [2.101, 7.357, 9.376], [-4.204, 5.895, 9.427], [-0.014, 11.765, 9.41], [-2.108, 7.372, 9.422], [2.059, 1.471, 9.442], [-2.107, 3.051, 11.364], [4.222, 4.367, 11.4], [2.073, 8.86, 11.431], [-0.005, 4.495, 11.45], [2.072, 3.0, 11.508], [-4.222, 4.453, 11.549], [0.001, 10.322, 11.525], [-2.034, 8.781, 11.565], [-4.506, 5.964, 13.519], [4.153, 5.937, 13.36], [6.353, 7.332, 13.4], [-8.083, 6.03, 13.418], [2.137, 7.51, 13.643], [0.033, 5.779, 13.673], [2.038, 1.895, 13.797], [-2.175, 7.35, 13.778], [-2.405, 2.936, 14.962], [0.328, 3.237, 15.453], [-4.284, 8.3, 15.343], [3.419, 8.96, 15.51], [-2.352, 5.416, 15.741], [4.413, 4.859, 15.739], [-0.74, 8.14, 15.793], [2.085, 6.035, 15.847], [6.609, 6.319, 15.93], [0.961, 10.638, 15.946], [-4.92, 5.753, 16.766], [-0.145, 5.623, 17.41], [-1.869, 2.887, 17.49], [0.721, 1.203, 17.545], [2.439, 3.719, 17.523], [1.596, 8.224, 17.566], [4.287, 6.571, 17.64], [-2.886, 7.57, 17.703], [-1.12, 10.076, 17.781], [-2.504, 5.25, 19.074], [3.937, 8.775, 19.102], [1.316, 10.65, 19.08], [4.835, 4.064, 19.148], [-5.288, 7.339, 19.135], [0.248, 3.395, 19.202], [6.778, 6.624, 19.202], [2.053, 6.015, 19.227], [-0.616, 7.83, 19.238], [4.405, 6.394, 20.758], [-2.109, 3.049, 20.816], [-0.218, 5.628, 20.883], [-1.073, 10.226, 20.766], [0.782, 1.063, 20.798], [2.578, 3.728, 20.81], [1.656, 8.37, 20.777], [-4.816, 5.054, 20.818], [-2.975, 7.604, 20.787], [6.787, 6.617, 22.418], [0.257, 3.36, 22.437], [2.123, 6.048, 22.467], [1.207, 10.592, 22.454], [-5.277, 7.33, 22.455], [4.927, 4.051, 22.39], [3.915, 8.66, 22.466], [-2.526, 5.338, 22.448], [-0.64, 7.971, 22.46], [4.44, 6.35, 24.007], [-2.087, 2.997, 24.044], [-0.154, 5.718, 24.06], [-1.088, 10.219, 24.099], [0.775, 1.097, 24.044], [2.589, 3.707, 24.083], [1.593, 8.337, 24.229], [-4.869, 5.045, 24.122], [-2.967, 7.668, 24.023]]}, "structure_relaxed_in_r2scan": {"lattice_angstrom": [[8.349, 5.904, 0.0], [-8.349, 5.904, 0.0], [-1.7, -1.725, 41.586]], "species": ["Mg", "Mg", "Mg", "Mg", "Mg", "Mg", "Mg", "Mg", "Mg", "Ag", "Ag", "Ag", "Ag", "Ag", "Ag", "Ag", "Ag", "Ag", "In", "Mg", "Mg", "Mg", "Mg", "Mg", "P", "Mg", "P", "P", "P", "Mg", "Mg", "P", "P", "P", "P", "In", "In", "In", "In", "P", "In", "In", "In", "P", "In", "P", "P", "In", "In", "In", "In", "P", "P", "P", "P", "In", "In", "In", "In", "P", "P", "P", "P", "In", "In", "In", "In", "P", "P", "P", "P", "In", "In", "In", "In", "P", "P", "P", "P", "In", "In", "In", "In", "P", "P", "P", "P", "In", "In", "In", "In", "P", "P", "P", "P", "In", "P", "P", "In", "P", "P", "In", "In", "In", "In", "P", "P", "In", "In", "P", "P", "In", "P", "In", "P", "In", "P", "P", "In", "Mg", "In", "P", "Mg", "P", "In", "P", "P", "P", "Mg", "Mg", "Mg", "Mg", "P", "Mg", "Mg", "Mg", "In", "Ag", "Ag", "Ag", "Ag", "Ag", "Ag", "Ag", "Ag", "Ag", "Mg", "Mg", "Mg", "Mg", "Mg", "Mg", "Mg", "Mg", "Mg", "Ag", "Ag", "Ag", "Ag", "Ag", "Ag", "Ag", "Ag", "Ag", "Mg", "Mg", "Mg", "Mg", "Mg", "Mg", "Mg", "Mg", "Mg", "Ag", "Ag", "Ag", "Ag", "Ag", "Ag", "Ag", "Ag", "Ag"], "cartesian_positions_angstrom": [[6.57, 5.843, -15.956], [-0.752, 7.013, -15.952], [1.972, 5.09, -15.923], [-5.47, 6.615, -15.796], [0.094, 2.512, -15.835], [-2.63, 4.33, -15.75], [-3.522, 9.061, -15.675], [3.852, 7.767, -15.694], [0.923, 9.611, -15.645], [-0.271, 4.881, -14.211], [-3.116, 6.525, -14.188], [-5.076, 4.465, -14.217], [4.044, 5.378, -14.114], [1.623, 7.124, -14.072], [2.211, 3.018, -14.039], [-2.017, 2.029, -14.069], [-7.651, 6.154, -14.104], [-0.985, 8.181, -13.558], [6.633, 4.957, -13.186], [1.19, 9.567, -12.525], [4.33, 3.1, -12.242], [-0.071, 3.182, -12.136], [-4.122, 2.939, -12.272], [-4.471, 5.925, -11.629], [2.042, 1.797, -11.621], [0.005, 6.196, -11.56], [-2.282, 7.317, -11.501], [2.206, 7.482, -11.391], [-2.062, 1.695, -11.402], [4.272, 6.022, -11.278], [0.041, 0.313, -11.082], [0.01, 4.551, -9.536], [-4.226, 4.532, -9.475], [0.033, 10.286, -9.413], [4.215, 4.403, -9.402], [-2.065, 8.8, -9.392], [2.072, 3.035, -9.334], [-2.108, 3.14, -9.261], [2.144, 8.861, -9.224], [2.064, 1.482, -7.308], [-4.189, 5.917, -7.323], [-0.004, 5.89, -7.327], [-0.003, 11.782, -7.319], [-2.073, 1.493, -7.307], [4.211, 5.886, -7.313], [-2.083, 7.364, -7.288], [2.104, 7.322, -7.237], [-2.087, 8.855, -5.218], [2.087, 2.952, -5.218], [2.087, 8.855, -5.218], [-2.087, 2.952, -5.218], [-4.174, 4.428, -5.218], [0.0, 10.331, -5.218], [0.0, 4.428, -5.218], [4.174, 4.428, -5.218], [0.0, 0.0, -3.131], [4.174, 5.904, -3.131], [-4.174, 5.904, -3.131], [0.0, 5.904, -3.131], [-2.087, 7.38, -3.131], [-6.262, 7.38, -3.131], [2.087, 7.38, -3.131], [6.262, 7.38, -3.131], [2.087, 2.952, -1.044], [-2.087, 2.952, -1.044], [-2.087, 8.855, -1.044], [2.087, 8.855, -1.044], [0.0, 10.331, -1.044], [4.174, 4.428, -1.044], [-4.174, 4.428, -1.044], [0.0, 4.428, -1.044], [4.174, 5.904, 1.044], [0.0, 5.904, 1.044], [-8.349, 5.904, 1.044], [-4.174, 5.904, 1.044], [-6.262, 7.38, 1.044], [6.262, 7.38, 1.044], [-2.087, 7.38, 1.044], [2.087, 7.38, 1.044], [-2.087, 2.952, 3.131], [2.087, 8.855, 3.131], [2.087, 2.952, 3.131], [-2.087, 8.855, 3.131], [4.174, 4.428, 3.131], [0.0, 4.428, 3.131], [0.0, 10.331, 3.131], [-4.174, 4.428, 3.131], [0.0, 5.904, 5.218], [-4.174, 5.904, 5.218], [4.174, 5.904, 5.218], [0.0, 0.0, 5.218], [6.262, 7.38, 5.218], [2.087, 7.38, 5.218], [-6.262, 7.38, 5.218], [-2.087, 7.38, 5.218], [-2.094, 2.968, 7.284], [4.166, 4.406, 7.28], [0.002, 4.423, 7.292], [2.094, 8.859, 7.304], [-0.003, 10.322, 7.298], [-4.179, 4.445, 7.316], [-2.091, 8.846, 7.322], [2.077, 2.926, 7.33], [4.195, 5.896, 9.343], [-0.011, 5.94, 9.347], [6.269, 7.38, 9.347], [2.102, 7.363, 9.376], [-4.198, 5.895, 9.436], [-0.015, 11.763, 9.41], [-2.106, 7.38, 9.424], [2.058, 1.469, 9.436], [-2.108, 3.041, 11.36], [4.221, 4.361, 11.378], [2.074, 8.871, 11.433], [-0.007, 4.491, 11.434], [2.072, 2.99, 11.513], [-4.214, 4.458, 11.55], [-0.004, 10.329, 11.52], [-2.031, 8.784, 11.577], [-4.515, 5.955, 13.538], [4.128, 5.933, 13.332], [6.334, 7.311, 13.381], [-8.083, 6.044, 13.405], [2.146, 7.533, 13.643], [0.034, 5.744, 13.67], [2.04, 1.89, 13.801], [-2.17, 7.34, 13.782], [-2.338, 2.931, 14.942], [0.362, 3.214, 15.435], [-4.246, 8.305, 15.332], [3.466, 8.953, 15.504], [-2.375, 5.42, 15.742], [4.344, 4.871, 15.696], [-0.738, 8.183, 15.782], [2.061, 6.069, 15.835], [6.568, 6.282, 15.92], [0.987, 10.628, 15.929], [-4.933, 5.749, 16.789], [-0.154, 5.641, 17.445], [-1.881, 2.879, 17.478], [0.681, 1.176, 17.534], [2.431, 3.716, 17.525], [1.602, 8.23, 17.565], [4.28, 6.559, 17.642], [-2.881, 7.59, 17.695], [-1.09, 10.107, 17.798], [-2.528, 5.248, 19.057], [3.946, 8.767, 19.11], [1.341, 10.652, 19.088], [4.846, 4.072, 19.139], [-5.291, 7.341, 19.128], [0.242, 3.379, 19.189], [6.76, 6.64, 19.215], [2.061, 6.024, 19.233], [-0.62, 7.85, 19.243], [4.404, 6.401, 20.775], [-2.095, 3.05, 20.856], [-0.237, 5.631, 20.863], [-1.076, 10.242, 20.79], [0.772, 1.065, 20.803], [2.585, 3.72, 20.797], [1.664, 8.358, 20.79], [-4.809, 5.071, 20.811], [-2.964, 7.592, 20.805], [6.778, 6.626, 22.443], [0.263, 3.362, 22.443], [2.121, 6.057, 22.477], [1.211, 10.601, 22.471], [-5.28, 7.332, 22.481], [4.923, 4.048, 22.411], [3.927, 8.674, 22.476], [-2.526, 5.345, 22.477], [-0.634, 7.972, 22.485], [4.435, 6.364, 24.034], [-2.073, 3.013, 24.086], [-0.146, 5.698, 24.076], [-1.091, 10.213, 24.154], [0.765, 1.106, 24.062], [2.585, 3.732, 24.086], [1.604, 8.355, 24.262], [-4.848, 5.043, 24.159], [-2.966, 7.668, 24.09]]}}, {"contact_face": "(100)", "contact_strains_percent": [3.2, -2.7], "area_angstrom2": 98.6, "formula": "Ag36In51Mg45P56", "electron_barrier_eV": 0.21, "hole_barrier_eV": 1.13, "interface_energy_J_per_m2": 0.28, "k_mesh": [4, 2, 1], "largest_force_eV_per_angstrom": 0.061, "relaxation_settled": true, "thickest_mixed_layer_angstrom": 1.6, "contact_atoms": 81, "contact_atoms_over_3.6_angstrom_from_the_semiconductors": 52, "structure_from_the_learned_potential": {"lattice_angstrom": [[4.174, 5.904, 0.0], [-12.523, 5.904, 0.0], [-8.133, 0.479, 43.106]], "species": ["Ag", "Ag", "Ag", "Ag", "Ag", "Ag", "Ag", "Mg", "Ag", "Ag", "Mg", "Mg", "Mg", "Mg", "Mg", "P", "Mg", "In", "Mg", "P", "Mg", "P", "P", "P", "Mg", "In", "P", "P", "P", "In", "In", "In", "In", "P", "P", "In", "In", "In", "P", "P", "P", "In", "P", "P", "P", "In", "In", "In", "In", "P", "In", "In", "In", "In", "P", "P", "P", "P", "In", "In", "In", "In", "P", "P", "P", "P", "In", "In", "In", "In", "P", "P", "P", "P", "In", "In", "In", "In", "P", "P", "P", "P", "In", "In", "In", "In", "P", "P", "P", "P", "In", "In", "In", "In", "P", "P", "P", "P", "In", "In", "In", "In", "P", "P", "P", "P", "P", "P", "P", "In", "In", "P", "In", "In", "In", "In", "In", "P", "P", "In", "P", "P", "P", "P", "Mg", "P", "Mg", "Mg", "Mg", "Mg", "Mg", "Mg", "In", "Mg", "Ag", "Ag", "Ag", "Ag", "Ag", "Ag", "Ag", "Ag", "Ag", "Mg", "Mg", "Mg", "Mg", "Mg", "Mg", "Mg", "Mg", "Mg", "Ag", "Ag", "Ag", "Ag", "Ag", "Ag", "Ag", "Ag", "Ag", "Mg", "Mg", "Mg", "Mg", "Mg", "Mg", "Mg", "Mg", "Mg", "Ag", "Ag", "Ag", "Ag", "Ag", "Ag", "Ag", "Ag", "Ag", "Mg", "Mg", "Mg", "Mg", "Mg", "Mg", "Mg", "Mg", "Mg"], "cartesian_positions_angstrom": [[-7.058, 10.196, -17.574], [-10.608, 7.287, -17.565], [2.3, 4.698, -17.491], [-3.545, 9.357, -17.342], [-1.165, 5.103, -17.348], [-7.136, 6.333, -17.265], [-1.866, 2.26, -16.87], [-4.08, 5.834, -16.468], [-1.682, 7.622, -16.223], [-5.696, 8.261, -15.987], [0.494, 3.293, -15.881], [-8.51, 8.676, -15.753], [-9.262, 5.24, -15.718], [3.993, 6.023, -15.658], [0.722, 6.295, -15.553], [-10.575, 7.299, -15.0], [-6.39, 6.201, -14.263], [-2.138, 2.766, -14.003], [-1.996, 6.042, -14.04], [-4.138, 4.692, -13.92], [-6.149, 3.08, -13.763], [0.02, 4.531, -13.588], [-8.409, 10.43, -13.576], [-8.183, 4.534, -13.535], [-6.195, 9.204, -13.355], [2.123, 3.071, -13.062], [-2.032, 7.407, -11.674], [-2.091, 1.619, -11.597], [-6.24, 7.399, -11.587], [-4.15, 5.925, -11.542], [4.1, 5.966, -11.453], [-8.332, 5.926, -11.409], [0.078, 5.974, -11.386], [-10.456, 7.331, -11.204], [-4.169, 4.44, -9.467], [-2.068, 8.834, -9.468], [-2.074, 2.989, -9.429], [-6.262, 8.842, -9.418], [-8.349, 10.341, -9.391], [-8.332, 4.393, -9.385], [0.021, 4.454, -9.356], [2.096, 2.986, -9.215], [-2.09, 7.39, -7.348], [-2.078, 1.501, -7.339], [-6.257, 7.378, -7.327], [-4.175, 5.892, -7.325], [-8.323, 5.882, -7.296], [4.168, 5.906, -7.29], [0.001, 5.937, -7.272], [-10.421, 7.338, -7.236], [-6.262, 8.855, -5.218], [-6.262, 2.952, -5.218], [-10.436, 8.855, -5.218], [-2.087, 2.952, -5.218], [-8.349, 4.428, -5.218], [-4.174, 4.428, -5.218], [-8.349, 10.331, -5.218], [0.0, 4.428, -5.218], [-8.349, 5.904, -3.131], [-4.174, 5.904, -3.131], [-12.524, 5.904, -3.131], [0.0, 5.904, -3.131], [-6.262, 7.38, -3.131], [-2.087, 7.38, -3.131], [-10.436, 7.38, -3.131], [-2.087, 1.476, -3.131], [-6.262, 8.855, -1.044], [-6.262, 2.952, -1.044], [-10.436, 8.855, -1.044], [-2.087, 2.952, -1.044], [-8.349, 4.428, -1.044], [-4.174, 4.428, -1.044], [-8.349, 10.331, -1.044], [0.0, 4.428, -1.044], [-8.349, 5.904, 1.044], [-4.174, 5.904, 1.044], [-12.524, 5.904, 1.044], [0.0, 5.904, 1.044], [-6.262, 7.38, 1.044], [-2.087, 7.38, 1.044], [-10.436, 7.38, 1.044], [-2.087, 1.476, 1.044], [-6.262, 8.855, 3.131], [-6.262, 2.952, 3.131], [-10.436, 8.855, 3.131], [-2.087, 2.952, 3.131], [-8.349, 4.428, 3.131], [-4.174, 4.428, 3.131], [-8.349, 10.331, 3.131], [0.0, 4.428, 3.131], [-8.349, 5.904, 5.218], [-4.174, 5.904, 5.218], [-12.524, 5.904, 5.218], [0.0, 5.904, 5.218], [-6.262, 7.38, 5.218], [-2.087, 7.38, 5.218], [-10.436, 7.38, 5.218], [-2.087, 1.476, 5.218], [-6.266, 8.91, 7.25], [-6.25, 2.966, 7.263], [-2.103, 2.938, 7.274], [2.073, 2.965, 7.305], [-0.027, 4.414, 7.323], [-8.332, 4.455, 7.328], [-4.174, 4.444, 7.328], [-8.358, 10.356, 7.359], [-2.147, 1.368, 9.29], [-2.069, 7.368, 9.328], [-6.235, 7.447, 9.345], [-8.342, 6.005, 9.363], [-4.171, 5.944, 9.404], [-10.457, 7.402, 9.426], [-0.043, 5.786, 9.492], [4.161, 5.893, 9.508], [-6.262, 3.105, 11.231], [-2.185, 2.931, 11.237], [-6.206, 9.028, 11.309], [-8.301, 4.66, 11.56], [-4.18, 4.524, 11.554], [-10.429, 8.715, 11.613], [-0.067, 4.293, 11.612], [-8.366, 10.411, 11.706], [1.559, 7.189, 13.191], [-2.171, 7.557, 13.353], [-8.048, 6.495, 13.406], [-6.022, 7.897, 13.616], [-4.184, 6.113, 13.613], [-0.495, 5.713, 13.726], [2.708, 5.072, 13.905], [-4.301, 3.062, 14.058], [-6.859, 10.415, 14.066], [-3.775, 9.378, 14.096], [-10.524, 7.726, 14.329], [-0.886, 2.619, 14.297], [-2.588, 4.628, 15.751], [-5.884, 5.08, 15.735], [-9.063, 5.624, 15.806], [0.742, 4.036, 15.864], [1.25, 7.014, 15.868], [-8.665, 9.215, 15.94], [-2.091, 7.731, 15.926], [0.176, 0.393, 15.918], [-5.572, 8.522, 16.057], [-6.807, 10.424, 17.618], [-7.307, 7.026, 17.503], [-7.684, 3.82, 17.502], [2.519, 5.173, 17.618], [-10.479, 7.744, 17.477], [-0.702, 5.808, 17.5], [-1.179, 2.599, 17.472], [-4.044, 6.448, 17.458], [-4.379, 3.219, 17.426], [-9.1, 5.773, 19.165], [-5.417, 8.39, 19.12], [-5.822, 5.113, 19.192], [0.171, 0.637, 19.159], [-8.643, 9.013, 19.168], [1.132, 7.2, 19.155], [0.674, 3.809, 19.138], [-2.097, 7.782, 19.051], [-2.608, 4.541, 19.179], [-6.815, 10.408, 20.793], [-7.26, 7.051, 20.794], [-7.709, 3.784, 20.812], [2.52, 5.146, 20.784], [-10.48, 7.737, 20.792], [-0.684, 5.849, 20.804], [-1.191, 2.592, 20.8], [-3.965, 6.491, 20.817], [-4.453, 3.187, 20.837], [-9.132, 5.774, 22.482], [-5.5, 8.435, 22.376], [-5.919, 5.168, 22.487], [0.168, 0.609, 22.401], [-8.639, 9.007, 22.39], [1.243, 7.133, 22.464], [0.727, 3.794, 22.448], [-2.105, 7.778, 22.569], [-2.522, 4.557, 22.448], [-6.889, 10.307, 24.09], [-7.353, 7.148, 24.248], [-7.836, 3.807, 24.126], [2.658, 5.085, 24.074], [-10.497, 7.712, 24.15], [-0.559, 5.818, 24.091], [-1.132, 2.579, 24.182], [-4.115, 6.613, 24.065], [-4.345, 3.202, 24.058]]}, "structure_relaxed_in_r2scan": {"lattice_angstrom": [[4.174, 5.904, 0.0], [-12.523, 5.904, 0.0], [-8.095, 0.482, 43.105]], "species": ["Ag", "Ag", "Ag", "Ag", "Ag", "Ag", "Ag", "Mg", "Ag", "Ag", "Mg", "Mg", "Mg", "Mg", "Mg", "P", "Mg", "In", "Mg", "P", "Mg", "P", "P", "P", "Mg", "In", "P", "P", "P", "In", "In", "In", "In", "P", "P", "In", "In", "In", "P", "P", "P", "In", "P", "P", "P", "In", "In", "In", "In", "P", "In", "In", "In", "In", "P", "P", "P", "P", "In", "In", "In", "In", "P", "P", "P", "P", "In", "In", "In", "In", "P", "P", "P", "P", "In", "In", "In", "In", "P", "P", "P", "P", "In", "In", "In", "In", "P", "P", "P", "P", "In", "In", "In", "In", "P", "P", "P", "P", "In", "In", "In", "In", "P", "P", "P", "P", "P", "P", "P", "In", "In", "P", "In", "In", "In", "In", "In", "P", "P", "In", "P", "P", "P", "P", "Mg", "P", "Mg", "Mg", "Mg", "Mg", "Mg", "Mg", "In", "Mg", "Ag", "Ag", "Ag", "Ag", "Ag", "Ag", "Ag", "Ag", "Ag", "Mg", "Mg", "Mg", "Mg", "Mg", "Mg", "Mg", "Mg", "Mg", "Ag", "Ag", "Ag", "Ag", "Ag", "Ag", "Ag", "Ag", "Ag", "Mg", "Mg", "Mg", "Mg", "Mg", "Mg", "Mg", "Mg", "Mg", "Ag", "Ag", "Ag", "Ag", "Ag", "Ag", "Ag", "Ag", "Ag", "Mg", "Mg", "Mg", "Mg", "Mg", "Mg", "Mg", "Mg", "Mg"], "cartesian_positions_angstrom": [[-7.074, 10.18, -17.565], [-10.638, 7.267, -17.565], [2.29, 4.743, -17.454], [-3.621, 9.322, -17.354], [-1.188, 5.097, -17.33], [-7.244, 6.363, -17.319], [-1.666, 2.086, -17.097], [-4.047, 6.031, -16.524], [-1.661, 7.662, -16.248], [-5.785, 8.258, -16.003], [0.501, 3.284, -15.871], [-8.577, 8.679, -15.77], [-9.264, 5.244, -15.709], [4.034, 5.977, -15.628], [0.738, 6.334, -15.564], [-10.579, 7.278, -14.974], [-6.413, 6.151, -14.357], [-2.18, 2.776, -14.072], [-1.972, 6.068, -14.07], [-4.13, 4.76, -13.941], [-6.086, 3.081, -13.736], [0.015, 4.542, -13.61], [-8.412, 10.394, -13.543], [-8.168, 4.499, -13.54], [-6.195, 9.188, -13.34], [2.098, 3.059, -13.058], [-2.026, 7.415, -11.641], [-2.084, 1.624, -11.606], [-6.243, 7.395, -11.561], [-4.142, 5.927, -11.558], [4.091, 5.954, -11.454], [-8.329, 5.909, -11.435], [0.083, 5.971, -11.395], [-10.457, 7.314, -11.197], [-4.166, 4.444, -9.459], [-2.067, 8.838, -9.472], [-2.074, 2.978, -9.445], [-6.261, 8.842, -9.425], [-8.35, 10.339, -9.378], [-8.332, 4.398, -9.38], [0.021, 4.449, -9.355], [2.098, 2.974, -9.222], [-2.087, 7.396, -7.337], [-2.08, 1.506, -7.332], [-6.254, 7.381, -7.317], [-4.169, 5.894, -7.334], [-8.321, 5.882, -7.306], [4.166, 5.906, -7.298], [0.002, 5.934, -7.284], [-10.422, 7.336, -7.226], [-6.262, 8.855, -5.218], [-6.262, 2.952, -5.218], [-10.436, 8.855, -5.218], [-2.087, 2.952, -5.218], [-8.349, 4.428, -5.218], [-4.174, 4.428, -5.218], [-8.349, 10.331, -5.218], [0.0, 4.428, -5.218], [-8.349, 5.904, -3.131], [-4.174, 5.904, -3.131], [-12.524, 5.904, -3.131], [0.0, 5.904, -3.131], [-6.262, 7.38, -3.131], [-2.087, 7.38, -3.131], [-10.436, 7.38, -3.131], [-2.087, 1.476, -3.131], [-6.262, 8.855, -1.044], [-6.262, 2.952, -1.044], [-10.436, 8.855, -1.044], [-2.087, 2.952, -1.044], [-8.349, 4.428, -1.044], [-4.174, 4.428, -1.044], [-8.349, 10.331, -1.044], [0.0, 4.428, -1.044], [-8.349, 5.904, 1.044], [-4.174, 5.904, 1.044], [-12.524, 5.904, 1.044], [0.0, 5.904, 1.044], [-6.262, 7.38, 1.044], [-2.087, 7.38, 1.044], [-10.436, 7.38, 1.044], [-2.087, 1.476, 1.044], [-6.262, 8.855, 3.131], [-6.262, 2.952, 3.131], [-10.436, 8.855, 3.131], [-2.087, 2.952, 3.131], [-8.349, 4.428, 3.131], [-4.174, 4.428, 3.131], [-8.349, 10.331, 3.131], [0.0, 4.428, 3.131], [-8.349, 5.904, 5.218], [-4.174, 5.904, 5.218], [-12.524, 5.904, 5.218], [0.0, 5.904, 5.218], [-6.262, 7.38, 5.218], [-2.087, 7.38, 5.218], [-10.436, 7.38, 5.218], [-2.087, 1.476, 5.218], [-6.266, 8.915, 7.257], [-6.248, 2.964, 7.276], [-2.102, 2.939, 7.284], [2.073, 2.962, 7.313], [-0.027, 4.418, 7.311], [-8.329, 4.456, 7.312], [-4.172, 4.446, 7.32], [-8.363, 10.361, 7.35], [-2.15, 1.369, 9.285], [-2.068, 7.366, 9.326], [-6.234, 7.453, 9.34], [-8.342, 6.005, 9.354], [-4.175, 5.944, 9.41], [-10.463, 7.397, 9.408], [-0.044, 5.779, 9.496], [4.16, 5.887, 9.52], [-6.258, 3.092, 11.247], [-2.19, 2.921, 11.251], [-6.196, 9.032, 11.314], [-8.289, 4.658, 11.529], [-4.178, 4.528, 11.544], [-10.432, 8.694, 11.619], [-0.066, 4.285, 11.583], [-8.37, 10.396, 11.692], [1.552, 7.177, 13.201], [-2.172, 7.574, 13.388], [-8.068, 6.484, 13.381], [-6.034, 7.884, 13.612], [-4.179, 6.118, 13.604], [-0.507, 5.712, 13.693], [2.727, 5.088, 13.915], [-4.283, 3.048, 14.077], [-6.86, 10.434, 14.077], [-3.798, 9.374, 14.103], [-10.51, 7.732, 14.345], [-0.872, 2.59, 14.312], [-2.563, 4.583, 15.77], [-5.909, 5.103, 15.74], [-9.045, 5.633, 15.794], [0.757, 4.051, 15.843], [1.23, 7.041, 15.906], [-8.661, 9.215, 15.954], [-2.094, 7.728, 15.964], [0.159, 0.399, 15.934], [-5.585, 8.494, 16.062], [-6.791, 10.434, 17.611], [-7.312, 7.021, 17.525], [-7.71, 3.832, 17.509], [2.518, 5.178, 17.626], [-10.472, 7.735, 17.474], [-0.703, 5.796, 17.509], [-1.17, 2.599, 17.485], [-4.051, 6.444, 17.465], [-4.381, 3.223, 17.436], [-9.096, 5.776, 19.187], [-5.412, 8.392, 19.136], [-5.831, 5.122, 19.199], [0.187, 0.618, 19.171], [-8.634, 9.036, 19.159], [1.122, 7.188, 19.17], [0.688, 3.804, 19.158], [-2.11, 7.791, 19.063], [-2.619, 4.54, 19.158], [-6.799, 10.4, 20.807], [-7.259, 7.07, 20.822], [-7.72, 3.787, 20.832], [2.524, 5.149, 20.795], [-10.47, 7.738, 20.814], [-0.703, 5.839, 20.793], [-1.193, 2.598, 20.812], [-3.981, 6.51, 20.821], [-4.453, 3.187, 20.843], [-9.132, 5.774, 22.502], [-5.512, 8.452, 22.48], [-5.892, 5.164, 22.518], [0.161, 0.586, 22.43], [-8.625, 9.027, 22.418], [1.228, 7.124, 22.482], [0.74, 3.806, 22.457], [-2.092, 7.764, 22.554], [-2.569, 4.589, 22.448], [-6.887, 10.32, 24.138], [-7.376, 7.128, 24.25], [-7.78, 3.825, 24.141], [2.649, 5.078, 24.125], [-10.486, 7.73, 24.139], [-0.584, 5.788, 24.079], [-1.145, 2.583, 24.16], [-4.092, 6.607, 24.077], [-4.357, 3.214, 24.074]]}}, {"contact_face": "(111)", "contact_strains_percent": [3.2, 1.1], "area_angstrom2": 98.6, "formula": "Ag30In42Mg36P47", "electron_barrier_eV": 0.26, "hole_barrier_eV": 1.08, "interface_energy_J_per_m2": 0.29, "rough_electron_barriers_at_the_semiconductors_upper_and_lower_faces_from_the_field_in_its_middle_eV": [0.2, 0.31], "k_mesh": [4, 2, 1], "largest_force_eV_per_angstrom": 0.034, "relaxation_settled": true, "thickest_mixed_layer_angstrom": 0.8, "contact_atoms": 66, "contact_atoms_over_3.6_angstrom_from_the_semiconductors": 38, "structure_from_the_learned_potential": {"lattice_angstrom": [[-8.349, 0.0, 0.0], [-4.174, -11.807, 0.0], [1.699, -1.074, 35.818]], "species": ["Ag", "Ag", "Ag", "Ag", "Ag", "Mg", "Mg", "Mg", "Mg", "Mg", "Ag", "Ag", "Ag", "Ag", "Ag", "Mg", "Mg", "Mg", "Mg", "P", "P", "P", "Mg", "Mg", "In", "P", "P", "P", "P", "In", "In", "In", "P", "In", "P", "P", "P", "In", "In", "In", "In", "In", "In", "In", "P", "P", "P", "P", "In", "In", "In", "In", "P", "P", "P", "P", "In", "In", "In", "In", "P", "P", "P", "P", "In", "In", "In", "In", "P", "P", "P", "P", "In", "In", "In", "In", "P", "P", "P", "P", "In", "In", "In", "In", "P", "P", "P", "P", "P", "In", "In", "P", "P", "P", "In", "In", "In", "P", "In", "In", "P", "In", "P", "P", "P", "In", "P", "P", "In", "P", "Mg", "Mg", "Mg", "Mg", "Mg", "Ag", "Ag", "Ag", "Ag", "Ag", "Mg", "Mg", "Mg", "Mg", "Mg", "Ag", "Ag", "Ag", "Ag", "Ag", "Mg", "Mg", "Mg", "Mg", "Mg", "Ag", "Ag", "Ag", "Ag", "Ag", "Mg", "Mg", "Mg", "Mg", "Mg", "Ag", "Ag", "Ag", "Ag", "Ag", "Mg", "Mg", "Mg", "Mg", "Mg"], "cartesian_positions_angstrom": [[-4.104, -3.031, -14.909], [-8.304, -10.134, -14.784], [-8.336, -5.526, -14.668], [-4.15, -7.666, -14.723], [-8.313, -0.79, -14.45], [-5.419, -10.13, -14.04], [-5.49, -0.649, -13.869], [-9.699, -7.839, -13.883], [-1.427, -3.071, -13.725], [-5.62, -5.396, -13.711], [-2.792, -5.615, -13.261], [-2.714, -0.531, -13.161], [-6.991, -2.806, -12.984], [-6.986, -7.976, -13.078], [-10.578, -10.12, -12.563], [-4.122, -2.674, -11.916], [-4.241, -8.243, -11.944], [-8.39, -0.132, -11.647], [-8.268, -5.723, -11.549], [-6.18, -10.122, -11.547], [-1.936, -4.107, -11.39], [-6.08, -4.363, -11.278], [-8.489, -11.238, -11.137], [-3.923, -5.465, -10.667], [-10.309, -9.09, -9.755], [-8.395, -7.331, -9.555], [-4.183, -1.362, -9.433], [-8.3, -1.307, -9.407], [-4.066, -7.554, -9.377], [-6.332, -8.771, -9.3], [-6.299, -2.829, -9.215], [-2.011, -2.734, -9.202], [-10.408, -10.255, -7.386], [-8.375, -5.985, -7.374], [-2.078, -4.432, -7.304], [-6.278, -4.474, -7.282], [-6.258, -10.331, -7.29], [-12.47, -11.735, -7.271], [-8.375, -11.758, -7.256], [-4.163, -5.923, -7.283], [-6.262, -2.952, -5.218], [-2.087, -2.952, -5.218], [-6.262, -8.855, -5.218], [-10.436, -8.855, -5.218], [-8.349, -7.38, -5.218], [-4.174, -7.38, -5.218], [-4.174, -1.476, -5.218], [-8.349, -1.476, -5.218], [-4.174, 0.0, -3.131], [0.0, 0.0, -3.131], [-4.174, -5.904, -3.131], [-8.349, -5.904, -3.131], [-6.262, -4.428, -3.131], [-2.087, -4.428, -3.131], [-6.262, -10.331, -3.131], [-10.436, -10.331, -3.131], [-6.262, -8.855, -1.044], [-10.436, -8.855, -1.044], [-2.087, -2.952, -1.044], [-6.262, -2.952, -1.044], [-4.174, -1.476, -1.044], [-8.349, -1.476, -1.044], [-4.174, -7.38, -1.044], [-8.349, -7.38, -1.044], [-4.174, -5.904, 1.044], [-8.349, -5.904, 1.044], [0.0, 0.0, 1.044], [-4.174, 0.0, 1.044], [-6.262, -10.331, 1.044], [-10.436, -10.331, 1.044], [-2.087, -4.428, 1.044], [-6.262, -4.428, 1.044], [-2.087, -2.952, 3.131], [-6.262, -2.952, 3.131], [-10.436, -8.855, 3.131], [-6.262, -8.855, 3.131], [-4.174, -7.38, 3.131], [-8.349, -7.38, 3.131], [-8.349, -1.476, 3.131], [-4.174, -1.476, 3.131], [0.0, 0.0, 5.218], [-4.174, 0.0, 5.218], [-8.349, -5.904, 5.218], [-4.174, -5.904, 5.218], [-2.087, -4.428, 5.218], [-6.262, -4.428, 5.218], [-10.436, -10.331, 5.218], [-6.262, -10.331, 5.218], [-4.185, -1.541, 7.231], [-6.251, -8.792, 7.238], [-6.304, -2.953, 7.288], [-8.371, -1.472, 7.319], [-4.15, -7.362, 7.323], [-8.364, -7.382, 7.318], [-10.436, -8.878, 7.345], [-2.081, -3.005, 7.365], [-8.371, -11.81, 9.205], [-6.277, -10.373, 9.258], [-4.166, -5.813, 9.367], [-12.508, -11.801, 9.386], [-6.312, -4.402, 9.38], [-8.422, -5.87, 9.373], [-2.086, -4.351, 9.549], [-10.429, -10.273, 9.601], [-4.081, -1.567, 11.304], [-6.366, -8.891, 11.294], [-4.328, -7.335, 11.414], [-8.416, -7.261, 11.55], [-6.274, -3.098, 11.622], [-8.351, -1.218, 11.707], [-5.982, 0.039, 11.802], [-1.975, -3.18, 11.82], [-10.557, -8.695, 11.82], [-6.462, -11.604, 12.41], [-6.333, -6.066, 12.516], [-7.986, -9.264, 13.527], [-12.056, -11.12, 13.597], [-3.669, -6.399, 13.651], [-7.757, -4.035, 13.759], [-3.689, -1.738, 13.821], [-9.116, -6.534, 14.071], [-5.173, -8.792, 14.319], [-0.812, -1.711, 14.466], [-5.038, -4.078, 14.564], [-9.316, -11.286, 14.742], [-2.176, -4.162, 14.771], [-10.662, -8.806, 14.917], [-6.425, -11.224, 15.255], [-6.478, -6.443, 15.403], [-6.462, -1.79, 15.526], [-7.937, -8.863, 16.279], [-3.689, -6.444, 16.33], [-7.946, -4.101, 16.431], [-3.674, -1.785, 16.448], [-12.059, -11.121, 16.317], [-9.266, -6.492, 17.06], [-5.204, -4.122, 17.389], [-0.876, -1.674, 17.271], [-9.34, -11.218, 17.508], [-5.191, -8.797, 17.196], [-6.538, -11.189, 18.174], [-10.736, -8.784, 18.112], [-6.59, -6.494, 18.244], [-2.358, -4.115, 18.056], [-6.534, -1.748, 18.38], [-8.009, -8.901, 19.096], [-3.842, -6.426, 19.174], [-7.99, -4.102, 19.212], [-3.762, -1.762, 19.173], [-12.103, -11.114, 19.057], [-0.969, -1.726, 19.993], [-9.387, -11.227, 20.299], [-5.19, -8.827, 20.01], [-9.379, -6.478, 19.874], [-5.239, -4.131, 20.141]]}, "structure_relaxed_in_r2scan": {"lattice_angstrom": [[-8.349, 0.0, 0.0], [-4.174, -11.807, 0.0], [1.706, -1.096, 35.878]], "species": ["Ag", "Ag", "Ag", "Ag", "Ag", "Mg", "Mg", "Mg", "Mg", "Mg", "Ag", "Ag", "Ag", "Ag", "Ag", "Mg", "Mg", "Mg", "Mg", "P", "P", "P", "Mg", "Mg", "In", "P", "P", "P", "P", "In", "In", "In", "P", "In", "P", "P", "P", "In", "In", "In", "In", "In", "In", "In", "P", "P", "P", "P", "In", "In", "In", "In", "P", "P", "P", "P", "In", "In", "In", "In", "P", "P", "P", "P", "In", "In", "In", "In", "P", "P", "P", "P", "In", "In", "In", "In", "P", "P", "P", "P", "In", "In", "In", "In", "P", "P", "P", "P", "P", "In", "In", "P", "P", "P", "In", "In", "In", "P", "In", "In", "P", "In", "P", "P", "P", "In", "P", "P", "In", "P", "Mg", "Mg", "Mg", "Mg", "Mg", "Ag", "Ag", "Ag", "Ag", "Ag", "Mg", "Mg", "Mg", "Mg", "Mg", "Ag", "Ag", "Ag", "Ag", "Ag", "Mg", "Mg", "Mg", "Mg", "Mg", "Ag", "Ag", "Ag", "Ag", "Ag", "Mg", "Mg", "Mg", "Mg", "Mg", "Ag", "Ag", "Ag", "Ag", "Ag", "Mg", "Mg", "Mg", "Mg", "Mg"], "cartesian_positions_angstrom": [[-4.104, -3.046, -14.926], [-8.287, -10.123, -14.794], [-8.364, -5.461, -14.701], [-4.154, -7.69, -14.711], [-8.332, -0.82, -14.486], [-5.416, -10.152, -14.036], [-5.484, -0.642, -13.889], [-9.67, -7.815, -13.925], [-1.424, -3.091, -13.706], [-5.646, -5.404, -13.726], [-2.822, -5.628, -13.283], [-2.698, -0.59, -13.179], [-6.967, -2.806, -13.019], [-6.968, -7.991, -13.071], [-10.55, -10.104, -12.642], [-4.134, -2.702, -11.939], [-4.218, -8.289, -11.926], [-8.369, -0.137, -11.678], [-8.282, -5.696, -11.537], [-6.16, -10.141, -11.53], [-1.975, -4.13, -11.382], [-6.101, -4.354, -11.276], [-8.49, -11.244, -11.191], [-3.968, -5.481, -10.681], [-10.317, -9.078, -9.744], [-8.388, -7.333, -9.55], [-4.191, -1.342, -9.442], [-8.302, -1.302, -9.421], [-4.073, -7.542, -9.354], [-6.325, -8.786, -9.306], [-6.299, -2.824, -9.216], [-2.021, -2.73, -9.22], [-10.411, -10.255, -7.373], [-8.38, -5.978, -7.381], [-2.08, -4.42, -7.302], [-6.28, -4.471, -7.275], [-6.265, -10.334, -7.282], [-12.474, -11.741, -7.287], [-8.379, -11.766, -7.264], [-4.159, -5.914, -7.289], [-6.262, -2.952, -5.218], [-2.087, -2.952, -5.218], [-6.262, -8.855, -5.218], [-10.436, -8.855, -5.218], [-8.349, -7.38, -5.218], [-4.174, -7.38, -5.218], [-4.174, -1.476, -5.218], [-8.349, -1.476, -5.218], [-4.174, 0.0, -3.131], [0.0, 0.0, -3.131], [-4.174, -5.904, -3.131], [-8.349, -5.904, -3.131], [-6.262, -4.428, -3.131], [-2.087, -4.428, -3.131], [-6.262, -10.331, -3.131], [-10.436, -10.331, -3.131], [-6.262, -8.855, -1.044], [-10.436, -8.855, -1.044], [-2.087, -2.952, -1.044], [-6.262, -2.952, -1.044], [-4.174, -1.476, -1.044], [-8.349, -1.476, -1.044], [-4.174, -7.38, -1.044], [-8.349, -7.38, -1.044], [-4.174, -5.904, 1.044], [-8.349, -5.904, 1.044], [0.0, 0.0, 1.044], [-4.174, 0.0, 1.044], [-6.262, -10.331, 1.044], [-10.436, -10.331, 1.044], [-2.087, -4.428, 1.044], [-6.262, -4.428, 1.044], [-2.087, -2.952, 3.131], [-6.262, -2.952, 3.131], [-10.436, -8.855, 3.131], [-6.262, -8.855, 3.131], [-4.174, -7.38, 3.131], [-8.349, -7.38, 3.131], [-8.349, -1.476, 3.131], [-4.174, -1.476, 3.131], [0.0, 0.0, 5.218], [-4.174, 0.0, 5.218], [-8.349, -5.904, 5.218], [-4.174, -5.904, 5.218], [-2.087, -4.428, 5.218], [-6.262, -4.428, 5.218], [-10.436, -10.331, 5.218], [-6.262, -10.331, 5.218], [-4.186, -1.54, 7.224], [-6.246, -8.787, 7.238], [-6.303, -2.952, 7.289], [-8.37, -1.471, 7.311], [-4.146, -7.356, 7.316], [-8.366, -7.382, 7.306], [-10.437, -8.88, 7.352], [-2.081, -3.003, 7.373], [-8.358, -11.81, 9.202], [-6.268, -10.364, 9.234], [-4.168, -5.812, 9.369], [-12.503, -11.8, 9.389], [-6.313, -4.402, 9.362], [-8.425, -5.871, 9.367], [-2.088, -4.345, 9.544], [-10.418, -10.273, 9.589], [-4.078, -1.55, 11.298], [-6.372, -8.912, 11.297], [-4.336, -7.342, 11.403], [-8.396, -7.23, 11.554], [-6.262, -3.09, 11.608], [-8.335, -1.194, 11.711], [-5.951, 0.066, 11.815], [-1.975, -3.145, 11.814], [-10.55, -8.65, 11.774], [-6.467, -11.598, 12.469], [-6.314, -6.099, 12.554], [-8.006, -9.255, 13.533], [-12.041, -11.151, 13.631], [-3.656, -6.396, 13.658], [-7.753, -4.045, 13.763], [-3.706, -1.75, 13.843], [-9.114, -6.531, 14.085], [-5.175, -8.816, 14.319], [-0.816, -1.729, 14.475], [-5.056, -4.088, 14.582], [-9.322, -11.287, 14.766], [-2.18, -4.169, 14.793], [-10.677, -8.797, 14.918], [-6.437, -11.249, 15.311], [-6.472, -6.494, 15.415], [-6.472, -1.796, 15.549], [-7.956, -8.858, 16.287], [-3.702, -6.449, 16.338], [-7.945, -4.12, 16.446], [-3.698, -1.79, 16.474], [-12.044, -11.137, 16.378], [-9.286, -6.494, 17.066], [-5.237, -4.108, 17.41], [-0.882, -1.712, 17.273], [-9.321, -11.232, 17.552], [-5.212, -8.789, 17.2], [-6.523, -11.202, 18.207], [-10.741, -8.804, 18.134], [-6.593, -6.508, 18.259], [-2.346, -4.119, 18.072], [-6.542, -1.738, 18.418], [-7.998, -8.912, 19.113], [-3.82, -6.42, 19.184], [-7.96, -4.11, 19.273], [-3.753, -1.777, 19.203], [-12.126, -11.1, 19.118], [-0.978, -1.743, 20.021], [-9.372, -11.252, 20.342], [-5.19, -8.818, 20.052], [-9.368, -6.486, 19.904], [-5.212, -4.147, 20.163]]}}], "notes_on_the_results": {"notes": ["in cells 1, 2, 3 and 4 the two interfaces together are rich in the semiconductor's anions, as the search could choose among a face's endings and add atoms; a real contact with fewer to draw on could have another barrier", "at electron barriers under 0.09 eV the Fermi level is inside r²SCAN's own conduction band, whose electrons may hold the barrier up", "in 3 of its 4 cells the two crystals have mixed, so the interface isn't abrupt: the barrier there is that of the mixed layer found, and not of the contact's own crystal and face, and the interface energy includes the heat of that reaction, as far as this thin cell and short search let it go", "the search could add or remove atoms at the chemical potentials given, as if from a reservoir, and the interface energy includes what that gained; had the two crystals been their only source, with pure elements left over, the same cells would give 0.55 J/m², or less if those elements reacted in turn"]}, "run_times": ["structure search with the learned potential PET-MAD, 5 runs (80 to 188 atoms): 355 to 899 s each on 16 vCPUs (AMD EPYC).", "r²SCAN relaxation in our DFT code, 4 runs (80 to 188 atoms): 36 to 222 s each on 16 vCPUs (AMD EPYC, Intel Xeon).", "r²SCAN single point in our DFT code (80 atoms): 168 s on 16 vCPUs (Intel Xeon).", "r²SCAN single point in our DFT code (182 atoms): 216 s on 60 vCPUs (AMD EPYC).", "r²SCAN single point in our DFT code, 2 runs (155 to 188 atoms): 147 to 252 s each on 16 vCPUs (AMD EPYC)."]}